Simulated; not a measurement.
{"formula": "NbIn", "space_group": "P2_1/m", "property": "orbital make-up of the electronic states", "method": {"name": "r²SCAN, with Löwdin's projections of the states", "program": "our DFT code", "known_error": "In our tests on 61 crystals, our DFT code and VASP agreed within 0.05 eV on a centre and 1 point on a share nine times in ten, but another choice of orbitals often changes a share by 10 to 60% of itself, and typically moves a centre by 0.1 eV, or by 0.3 for an early metal's d and 0.7 for a metal's p."}, "notes": ["Our DFT code projects the states on free atoms' orbitals, made orthogonal by Löwdin's method, and our own script averages over energy, so counts and shares are approximate.", "A shell's centre is the mean energy of the middle 80% of its filled states, over all its element's atoms, and its marks are the means around their 10% and 90% points. Its count includes its share of the bonds, so a formally empty shell has one too.", "Energies are from the Fermi level, and states are counted down to −17 eV. A shell may have gaps between its marks, so its centre is a mean and needn't be a level. Weight in a distant band can pull a mark far out, and the centre too.", "Densities of states are of both spins, and are converged to about 5%, except beside narrow peaks and in dips. Those at the Fermi level are averaged over about 0.1 eV, so beside a steep edge they take in its tail.", "The rest of the states lies in shells that aren't named, such as most elements' outer s, or in no orbital, as between the atoms. Most metals' empty p shells aren't projected on, so their neighbours' counts and shares take in part of that weight.", "These states are calculated without spin–orbit coupling, which would split In 5p."], "caution": "The crystal's structure or ground state is in some doubt; see the notes after the results.", "values": {"filled_shells": {"Nb 4d": {"electrons_per_atom": 4.3, "centre_eV": -1.79, "lower_mark_eV": -4.5, "upper_mark_eV": -0.5}, "In 5s": {"electrons_per_atom": 1.0, "centre_eV": -6.61, "lower_mark_eV": -9.1, "upper_mark_eV": -3.0}, "In 5p": {"electrons_per_atom": 2.1, "centre_eV": -3.46, "lower_mark_eV": -7.4, "upper_mark_eV": -1.1}}, "states_at_the_fermi_level_per_eV_per_atom": 0.34, "mean_states_per_eV_per_atom_in_ranges_from_the_fermi_level": {"−1.5 to 0 eV": 0.83, "−0.3 to 0 eV": 0.4, "0 to 0.3 eV": 0.42, "0 to 1.5 eV": 0.55}, "shares_at_the_fermi_level_percent": {"Nb 4d": 76, "In 5p": 15, "In 5s": 2, "the rest": 6}, "states_at_the_fermi_level_per_eV_per_atom_of_its_element": {"Nb 4d": 0.51, "In 5s": 0.015, "In 5p": 0.1}}, "structure": {"cell": {"a": 2.983, "b": 4.879, "c": 5.409, "beta": 94.51}, "sites": [["Nb", "2e", 0.0752, 0.25, 0.3662], ["In", "2e", 0.5172, 0.25, 0.8491]], "relaxed_in": "r²SCAN", "starting_structure": "a calculated one from the Alexandria database"}, "ground_state": {"method": "r²SCAN", "program": "our DFT code", "energy_above_hull_meV_per_atom": 77, "magnetic_order": "none"}, "notes_on_the_results": {"notes": ["Within 1.5 eV of the Fermi level the density of states, per eV and atom and averaged over about 0.1 eV, is highest (1.19) at −1.05 eV. It stays above half of that from −2.12 to −0.28 eV, which reaches beyond those 1.5 eV. Within 1.5 eV of the Fermi level it is lowest (0.31) at −0.05 eV.", "The remaining notes are on the crystal's structure and ground state.", "Another structure of this formula, one from Alexandria in space group I4/mmm, lies 15 meV per atom below the crystal."]}, "run_times": {"this_property": ["Our DFT code, r²SCAN single point with density of states (4 atoms, 588 k-points, 3,696-point k-mesh for the density of states): 31 s on 16 vCPUs (Intel Xeon)."]}}